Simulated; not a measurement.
{"formula": "Ca3Ga2Sn2", "space_group": "C2/m", "property": "Mössbauer parameters", "of": {"nucleus": "119Sn"}, "method": {"name": "r²SCAN", "program": "dft", "known_error": "In our tests its isomer shifts missed 27 measured ones by 0.12 mm/s on average, and its splittings were typically a quarter off, and too large for tin(II)."}, "notes": ["The parameters are for atoms at rest. Velocities are for the γ ray of 23.87 keV. The splitting has the sign of eQVzz, for the excited level's tabulated quadrupole moment Q of −132 mb (Stone, IAEA, INDC(NDS)-0833, 2021).", "The isomer shift is against CaSnO₃ or SnO₂, from the density at the nucleus by a straight line that is fitted to the measured shifts of 27 sites. How well it ranks similar crystals hasn't been tested.", "Spin–orbit coupling is left out, which can move the gradients at and beside Sn. In our tests it moved some heavy elements' by next to nothing, and Bi's in Bi₂Se₃ by over half."], "caution": "The crystal's structure or ground state is in some doubt; see the notes after the results.", "values": {"sites": {"Sn": {"isomer_shift_mm_per_s": 2.01, "quadrupole_splitting_mm_per_s": -1.25, "Vzz_1e21_V_per_m2": 14.8, "asymmetry": 0.33, "Vzz_axis": "along c"}}}, "structure": {"cell": {"a": 11.476, "b": 4.407, "c": 8.22, "beta": 114.68}, "sites": [["Ca", "2a", 0, 0, 0], ["Ca", "4i", 0.1808, 0, 0.6435], ["Ga", "4i", 0.3052, 0, 0.0549], ["Sn", "4i", 0.4674, 0, 0.6617]], "relaxed_in": "r²SCAN", "starting_structure": "a calculated one from the Alexandria database"}, "ground_state": {"method": "r²SCAN", "program": "dft", "energy_above_hull_meV_per_atom": 37, "magnetic_order": "none"}, "notes_on_the_results": {"notes": ["By Löwdin's projections, Sn's valence shell holds 1.40 s and 3.13 p electrons, of which the p orbital along the axis of Vzz holds 0.88 electrons, and the two across it 1.13 each on average. These counts move charge from anions to cations, so they compare only between sites with like neighbours, and to about 0.03 electron. In our tests such counts followed large changes of a gradient, but not always those of about 10%. In a few test crystals an s electron was worth about +3.6 mm/s of shift, and a p electron −0.4.", "The remaining notes are on the crystal's structure and ground state.", "Another structure of this formula, one from OQMD in space group Immm, lies 27 meV per atom below the crystal."]}, "run_times": {"this_property": ["r²SCAN single point with electric field gradients, 2 runs (7 atoms): 9 s (960 k-points) and 26 s (2,112 k-points) on 16 vCPUs (AMD EPYC).", "r²SCAN single point (7 atoms, 480 k-points): 16 s on 16 vCPUs (Intel Xeon).", "Together these used 14 vCPU-minutes."]}}